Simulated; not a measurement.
{"formula": "MgSiO3", "space_group": "R-3", "property": "doping limits", "method": {"name": "r²SCAN supercells of the charged native defects, at one k-point, corrected for their size, and set against HSE06's band edges", "program": "VASP 6.6.1, with our DFT code for the band edges and the permittivity, and pydefect 0.10.1 for the correction", "known_error": "Where two crystals' limits differed by 0.75 eV or more, the one with the lower value had reached the higher measured carrier density in 26 of 26 p-type pairs, mostly against three oxides, and 36 of 47 n-type ones, and in wide gaps the limits can be too hopeful by 0.7 eV or more."}, "notes": ["The limits are from vacancies of Mg, Si and O; interstitial Mg, Si and O; the antisites O on Mg, O on Si, Mg on O, Si on O, Si on Mg and Mg on Si. Net charges are in brackets, with any spin. With its electrons paired, each is taken at its usual charges, or, if it has none, at growing charges of both signs, up to one that is too great for it, and beyond 4 only as far as its ions' full charges lead. Unpaired electrons are tried where one of those states has a level for them. A listed state needn't be the defect's stable one anywhere in the gap, and at a high charge may include carriers that the host traps beside it. The supercell has 80 atoms, and its images lie 9.5 Å apart. There, at one mean-value k-point, away from Γ, VASP relaxed 83 defect structures with PBEsol, and then, with r²SCAN, each defect's best at each charge that it held. A relaxation stops, often at its first step in the second functional, once it is predicted to gain under 4 meV more in the first or 8 meV in the second, and that gain is counted. One that runs out of steps may have up to 50 meV left. The size correction (after Kumagai and Oba) uses a static permittivity of 9.2 to 9.3 by axis.", "A limit is the Fermi level at which the first of these native defects costs nothing, and says nothing of whether a dopant dissolves or is shallow.", "The remaining notes are on the crystal's structure and ground state.", "The gap in r²SCAN is typically 20 to 30% too narrow, by our tests."], "caution": "Some of these results are doubtful; see the notes after them.", "structure": {"cell": {"a": 4.731, "c": 13.562}, "sites": [["Mg", "6c", 0, 0, 0.1404], ["Si", "6c", 0, 0, 0.3422], ["O", "18f", 0.0113, 0.3807, 0.9264]], "relaxed_in": "r²SCAN", "starting_structure": "a calculated one from the Materials Project"}, "values": {"host_band_gap_eV": 8.13, "p_type_limit_above_valence_band_eV": 1.34, "n_type_limit_below_conduction_band_eV": 2.68, "growth_for_these_limits": "the best for each doping"}, "ground_state": {"method": "r²SCAN", "program": "our DFT code", "energy_above_hull_meV_per_atom": 109, "magnetic_order": "none"}, "notes_on_the_results": {"notes": ["Aligned by the mean electrostatic potential, HSE06's valence-band top lies 0.89 eV below r²SCAN's, and its conduction-band bottom 0.16 eV above r²SCAN's, whose gap is 7.09 eV with the supercell's settings. The chemical potentials are bounded by the crystal's competing phases, calculated in our DFT code with r²SCAN at 0 K, and by O₂ at 1000 K and 1 bar, with free energies from CODATA and the NIST-JANAF tables. Any lower form of its own formula is ignored. These energies put the crystal 102 meV per atom above its competing phases of other formulas, so it is taken as level with them, which narrows the chemical potentials' range or fixes them. No growth is in equilibrium with so unstable a crystal. Its own atoms' chemical potentials are on average 0.10 eV higher than those that are used, and one element's may be many times that, which could shift a limit either way.", "p-type limit: 1.34 eV, counted from the valence-band top into the gap. With the Fermi level there, Si on Mg (2+) costs nothing. This is with chemical potentials, counted from the elements at 0 K, of −5.15 eV for Mg, −6.86 eV for Si and −1.10 eV for O, in equilibrium with O₂ gas at 1000 K and 1 bar, solid SiO₂ from the Materials Project and solid Mg₂SiO₄ from the Materials Project.", "In that growth, with the Fermi level at the valence-band top, the formation energies, in the order in which the donors would pin it, are −2.67 eV for Si on Mg (2+), −2.18 eV for the O vacancy (2+), −4.09 eV for interstitial Si (4+), −1.90 eV for interstitial Mg (2+), −3.08 eV for Si on O (6+), −1.70 eV for Mg on O (4+), −1.34 eV for Si on O (5+, spin 1/2), 0.67 eV for Si on O (4+), 0.71 eV for Mg on O (3+, spin 1/2), 2.99 eV for interstitial Si (3+, spin 1/2), 4.14 eV for O on Mg (3+, spin 1/2), 1.70 eV for the O vacancy (+, spin 1/2), 5.27 eV for Si on O (3+, spin 1/2), 3.71 eV for O on Mg (2+), 3.81 eV for Mg on O (2+), 6.35 eV for O on Si (3+, spin 1/2), 2.89 eV for Si on Mg (+, spin 1/2), 6.62 eV for O on Si (2+, spin 1), 4.41 eV for O on Mg (+, spin 1/2), 9.31 eV for Si on O (2+), 6.22 eV for interstitial Mg (+, spin 1/2), 7.22 eV for O on Si (+, spin 1/2), 9.89 eV for Mg on O (+, spin 1/2) and 14.38 eV for Si on O (+, spin 1/2). Where a defect costs more at a greater charge, by these energies it never takes that charge with the Fermi level in the gap. Si on Mg (2+) has 6 O at 1.78 to 1.97 Å, where Mg had 6 O at 1.99 to 2.17 Å.", "n-type limit: 2.68 eV, counted from the conduction-band bottom into the gap. With the Fermi level there, the Mg vacancy (2−) costs nothing. This is with chemical potentials, counted from the elements at 0 K, of −1.71 eV for Mg, 0.00 eV for Si and −4.53 eV for O, in equilibrium with elemental Si, solid SiO₂ from the Materials Project and solid Mg₂SiO₄ from the Materials Project.", "In that growth, with the Fermi level at the conduction-band bottom, the formation energies, in the order in which the acceptors would pin it, are −5.35 eV for the Mg vacancy (2−), −4.48 eV for Mg on Si (2−), −5.03 eV for the Si vacancy (4−), −1.23 eV for the Si vacancy (3−, spin 1/2), −1.64 eV for O on Mg (4−), −0.17 eV for O on Mg (3−, spin 1/2), 1.74 eV for O on Si (4−), 1.08 eV for interstitial O (2−), 0.96 eV for the Mg vacancy (−, spin 1/2), 4.77 eV for Si on O (4−), 2.56 eV for O on Mg (2−), 1.37 eV for Mg on Si (−, spin 1/2), 4.80 eV for Si on O (3−, spin 1/2), 4.93 eV for O on Si (3−, spin 1/2), 6.89 eV for Mg on O (4−), 6.01 eV for Mg on O (3−, spin 1/2), 5.14 eV for Si on O (2−), 6.38 eV for Mg on O (2−), 8.49 eV for O on Si (2−), 4.67 eV for interstitial O (−, spin 1/2), 6.49 eV for Si on O (−, spin 1/2), 6.84 eV for O on Mg (−, spin 1/2), 7.57 eV for Mg on O (−, spin 1/2) and 13.21 eV for O on Si (−, spin 1/2). Where a defect costs more at a greater charge, by these energies it never takes that charge with the Fermi level in the gap. For O on Si (6−) there is only a rough estimate from PBEsol, by which it would pin the Fermi level later. Around the Mg vacancy (2−), its 6 nearest O (at first 1.99 to 2.17 Å away) move about 0.05 Å outwards.", "HSE06 often falls short in a gap this wide. DD-RSH-CAM, a hybrid whose exact exchange follows the crystal's screening in r²SCAN, puts the band edges 10.2 eV apart, by our DFT code and without spin–orbit coupling. In oxides that is often 0.5 eV or more too wide. With its edges in place of HSE06's, the same defects would give a p-type limit of 2.85 eV and an n-type limit of 3.23 eV. In our tests on four oxides and nitrides, published n-type limits lay within about 0.2 eV of DD-RSH-CAM's, and three p-type ones between the two hybrids'.", "O on Mg (4+) and O on Si (4+) are left out, since each doesn't hold that charge here, and takes electrons from the valence band or from distant atoms. Whether a defect holds a charge was tested only in PBEsol or r²SCAN, so a state that is left out might be held with the Fermi level between r²SCAN's band edge and HSE06's. One of the runs for O on Si (2−) gave no usable energy, so a cheaper form may have been missed. A hole or an electron in a wide orbital that is made of a band's own states is taken to move with that band's edge from r²SCAN to HSE06. The formation energies above include that change, which is 0.16 eV for interstitial Mg (+, spin 1/2) and 0.89 eV for O on Mg (3+, spin 1/2).", "The remaining notes are on the crystal's structure and ground state.", "The crystal lies 109 meV per atom above another structure of this formula, a measured one (COD 1548551) in space group P2_1/c."]}, "run_times": {"this_property": ["Our DFT code, r²SCAN single point (10 atoms, 100 k-points): 5 s on 4 vCPUs (AMD EPYC).", "Our DFT code, HSE06 single point with band energies (10 atoms, 4×4×4 k-mesh, bands at 1 k-point): 11 s on 16 vCPUs (AMD EPYC).", "Our DFT code, r²SCAN single point with band energies (10 atoms, 6×6×6 k-mesh, bands at 4 k-points): 7 s on 4 vCPUs (AMD EPYC).", "Our DFT code, r²SCAN DFPT Γ-point phonons, permittivity and Born charges with their ground state (10 atoms, 100 k-points, further k-points of its own for the field's response): 11 s on 16 vCPUs (AMD EPYC).", "pydefect, finite-size charge corrections, 134 runs: 2 to 3 s each on 4 vCPUs, summing to 4.8 min.", "Our DFT code, r²SCAN DFPT permittivity and Born charges with their ground state (10 atoms, 100 k-points, further k-points of its own for the field's response): 3 s on 16 vCPUs (AMD EPYC).", "Our DFT code, RPA@r²SCAN dielectric matrix at one q-point with its ground state (10 atoms, 9 k-points, 786 empty bands, 150 eV screening cutoff): 12 s on 4 vCPUs (Intel Xeon).", "Our DFT code, DD-RSH-CAM single point (10 atoms, 4×4×4 k-mesh): 8 s on 16 vCPUs (AMD EPYC).", "Our DFT code, DD-RSH-CAM's screened stand-in single point with band energies (10 atoms, 4×4×4 k-mesh, bands at 1 k-point): 11 s on 16 vCPUs (AMD EPYC).", "Its runs, timed or not, include those on the perfect crystal, and any on an element, but not those behind its hull of competing phases."]}}